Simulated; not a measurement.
{"formula": "LaGdCu2O2Te2", "space_group": "P4mm", "property": "magnetic ground state among collinear orders", "method": {"name": "r²SCAN", "program": "dft", "known_error": "On compounds whose moments are Gd's in our tests, it told rightly whether a magnet has a net moment or is an antiferromagnet in 74 of 88, and gave a net moment to 14 of the 68 antiferromagnets. Its competing phases and elements may have used any of our builds. Put on one zero, their energies agreed within 0.13 meV per atom in nine of ten, but about one magnetic run in fifty ended in another state."}, "notes": ["The moments are spins alone, and a site's is that within a sphere whose radius is about 0.4 of its atom's shortest bond.", "The values with spin–orbit coupling rest on a further run, with no atom moved and the spins started along c. All the others leave it out.", "The gap in r²SCAN is typically 20 to 30% too narrow, by our tests.", "With spin–orbit coupling a gap in r²SCAN is usually too narrow, so it needn't be nearer the real one than the gap without."], "caution": "Some of these results are doubtful; see the notes after them.", "values": {"magnetic_order": "antiferromagnetic", "kind_of_order_is_decided_in_this_method": true, "net_moment_μB_per_formula_unit": 0.0, "site_moments_μB": {"Gd": [6.86, -6.86]}, "with_spin_orbit": {"sizes_of_spin_moments_μB": {"Gd": 6.84}}, "without_it_on_the_same_k_points": {"sizes_of_spin_moments_μB": {"Gd": 6.86}}, "list_of_orders": [{"order": "the ground state's order (spins opposed in all of the Gd–Gd pairs at 4.10 Å and none at 9.39 Å)", "energy_meV_per_magnetic_atom": -1.7}, {"order": "spins opposed in all of the Gd–Gd pairs at 4.10 Å and all at 9.39 Å", "energy_meV_per_magnetic_atom": -1.7}, {"order": "spins opposed in half of the Gd–Gd pairs at 4.10 Å and all at 9.39 Å", "energy_meV_per_magnetic_atom": -0.9}, {"order": "spins opposed in half of the Gd–Gd pairs at 4.10 Å and none at 9.39 Å", "energy_meV_per_magnetic_atom": -0.9}, {"order": "parallel spins", "energy_meV_per_magnetic_atom": 0}]}, "structure": {"cell": {"a": 4.099, "c": 9.388}, "sites": [["La", "1a", 0, 0, 0], ["Gd", "1b", 0.5, 0.5, 0.2443], ["Cu", "2c", 0.5, 0, 0.6214], ["O", "2c", 0.5, 0, 0.1308], ["Te", "1a", 0, 0, 0.4431], ["Te", "1b", 0.5, 0.5, 0.7991]], "relaxed_in": "r²SCAN", "starting_structure": "a calculated one from the Open Quantum Materials Database"}, "ground_state": {"method": "r²SCAN", "program": "dft", "energy_above_hull_meV_per_atom": 29}, "notes_on_the_results": {"notes": ["By their coarse meshes of k-points, the list's energies can be several meV off.", "Spins are opposed in all of the Gd–Gd pairs at 4.10 Å and in none at 5.80 Å. The spins form alternating (110) layers, 2.9 Å apart.", "This is the lowest state found from six collinear starts. The list's distances and energies, per Gd, are from rougher runs with fewer k-points, on the structure relaxed from parallel spins. With the full k-points, and relaxed only where that promised a gain, this state lies 1.6 meV per Gd below parallel spins. Relaxing this order promised next to no gain, so its structure is the one to which the parallel start relaxed. The list leaves out further states, from 0.0 up."]}}